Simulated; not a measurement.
{"formula": "BaYAuTe3", "space_group": "P2_1/m", "property": "effective masses", "method": {"name": "r²SCAN+rVV10 without spin–orbit coupling or phonons, as the bare bands' conductivity masses, averaged over each edge's carriers at 300 K", "program": "The DFT code and BoltzTraP2 26.3.1", "known_error": "In our tests against HSE06 with spin–orbit coupling, r²SCAN's mean masses were 8% off for the electrons of 12 semiconductors and 13% off for the holes of nine, which were mostly too light."}, "notes": ["A carrier's mass is the harmonic mean over directions.", "The distance to the next band is the least at one k-point, among the states within 0.1 eV of the edge.", "Spin–orbit coupling on its heavy atoms can change the masses markedly.", "Coordinates of k are in the reciprocal axes of the conventional cell.", "The remaining notes are on the crystal's structure and ground state.", "Without spin–orbit coupling, a narrow gap in r²SCAN+rVV10 of a compound of Sb, Te, Hg or Tl can be too wide as well as too narrow."], "caution": "The crystal's structure or ground state is in some doubt; see the notes after the results.", "values": {"electron_mass_mₑ": 0.4, "electron_masses_by_direction_mₑ": {"along b": 0.28, "at 7° from a": 0.3, "at 7° from the normal to the ab plane": 1.5}, "electron_density_of_states_mass_mₑ": 0.47, "effective_density_of_conduction_states_at_300_K_per_cm3": 8.2e+18, "conduction_bottom_at": "zone-boundary point k = (0, 0, 0.5)", "distance_to_the_next_conduction_band_eV": 0.28, "hole_mass_mₑ": 0.52, "hole_masses_by_direction_mₑ": {"along b": 0.22, "at 17° from the normal to the bc plane": 1.1, "at 17° from c": 3.4}, "hole_density_of_states_mass_mₑ": 0.81, "effective_density_of_valence_states_at_300_K_per_cm3": 1.8e+19, "valence_top_at": "Γ", "distance_to_the_next_valence_band_eV": 0.28}, "structure": {"cell": {"a": 9.078, "b": 4.457, "c": 10.056, "beta": 105.08}, "sites": [["Ba", "2e", 0.1985, 0.25, 0.256], ["Y", "2e", 0.6796, 0.25, 0.1608], ["Au", "2e", 0.0822, 0.25, 0.5861], ["Te", "2e", 0.0979, 0.25, 0.8697], ["Te", "2e", 0.5565, 0.25, 0.8421], ["Te", "2e", 0.7472, 0.25, 0.4711]], "relaxed_in": "r²SCAN+rVV10", "starting_structure": "a calculated one from the Open Quantum Materials Database"}, "ground_state": {"method": "r²SCAN+rVV10", "program": "dft", "energy_above_hull_meV_per_atom": 18, "magnetic_order": "none"}, "notes_on_the_results": {"notes": ["The remaining notes are on the crystal's structure and ground state.", "The crystal's relaxation moved far from the starting structure.", "The crystal lies 18 meV per atom above another structure of this formula, one from Alexandria in space group Cmcm."]}, "run_times": {"this_property": ["r²SCAN+rVV10 single point with band energies, 6 runs (12 atoms, 60 k-points): from 19 s (bands at 46 k-points) to 38 s (bands at 320 k-points) on 16 vCPUs (Intel Xeon), summing to 2.9 min.", "BoltzTraP2, band interpolation and Boltzmann transport (12 atoms, 4 bands, 664 irreducible k-points): 18 s on 4 vCPUs (AMD EPYC).", "Together these used 47 vCPU-minutes."]}}